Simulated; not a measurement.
{"material": "amorphous Al₂Zr₂O₇ on Si", "family": "amorphous insulators on silicon, germanium and other cubic channels", "design": {"channel": "Si", "host": "Al", "guest": "Zr", "share": 0.5, "nitrogen": 0}, "what": "one periodic stack of amorphous Al₂Zr₂O₇ and Si(001), with two interfaces", "formula": "Al22Zr22O93Si88", "method": "A stack is periodic, with two abrupt interfaces on Si(001), and has no native oxide, interlayer, hydrogen or fixed charge. The insulator has just enough extra anions to take the electrons of the faces' cut bonds. The insulator was melted and quenched between the faces by the learned potential PET-MAD, with every mass set to 25 u, under restraints that keep the channel whole, its back bonds free of anions, the anions apart and the film unpolarised. Then r²SCAN relaxed it for up to about eight steps at one k-point, with the channel's inner planes held, and lined up the two sides by the potentials at their atoms. The insulator's edges are medians over 6 cells of the glass alone, which PET-MAD quenched and r²SCAN relaxed. They are from PBE0 with 1/ε∞ of exact exchange, in one snapshot of PET-MAD's zero-point and 300 K vibrations. The channel's edges are HSE06's at r²SCAN's lattice, with the valence edge raised as spin–orbit coupling raises r²SCAN's. The code is our DFT code, but for the channel's lattice and spin–orbit shift and the glass's ε∞, which are VASP's.", "check_against_measurements": {"summary": "This method failed its check, against internal photoemission from one group on 12 channels and photoemission from seven groups on silicon. Between channels, a change in the insulator's conduction edge over the channel's valence edge was 0.68 eV off (root mean square), where 0.5 was allowed and predicting no change gives 0.70. A change of insulator was 0.69 eV off for electrons, against 0.64, and 0.87 for holes, against 0.92. Without silica, both were about twice as far off as predicting no change. Against internal photoemission, the conduction edges of insulators other than silica lay 0.5 eV too low on silicon, on average, and 0.5 eV too high on germanium. Barriers for holes were 0.7 eV too high on average, and Al₂O₃'s and HfO₂'s on silicon 0.9 to 2.3 eV too high. Nine of the alloy channels weren't compared, SiGe among them. The channel's gap, which the barrier for electrons subtracts, is unchecked, as are the density, the permittivity and the bonds.", "properties": {}}, "caveats": ["The potential feels no long-range field, and it sets where the ions near the interface end up, and so the interface's dipole. Melting eight pairs again in r²SCAN moved their mean barriers by up to 0.7 eV, and the standard errors leave that out.", "A stack has a gap if r²SCAN gives it over 0.3 eV at its one k-point. The others are averaged in, and the mean is unsound if they are the majority.", "By our own rule, a cell is partly crystallised if its cations' strongest Bragg peak is over half a perfect crystal's. Glassy ones have 0.15 to 0.4 of it, and some lie between.", "The hybrid's gaps of these glasses can miss those of real films by about 2 eV either way. Silica's is 9.9 eV against a measured 8.9 (Afanas'ev and Stesmans, 2000)."], "against_photoemission": "This very pair wasn't compared. In the check's Al₂O₃ on Si, the insulator's conduction edge over the channel's valence edge is 1.37 eV below the median of 4 series of measurements (whose values span 0.6 eV), and the barrier for holes is 1.87 eV above the median of 6 series of measurements (whose values span 1.0 eV). In the check's Al₂Hf₂O₇ on Si, the insulator's conduction edge over the channel's valence edge is 0.76 eV below one group's measured value, and the barrier for holes is 1.77 eV above one group's measured value. In the check's AlLaO₃ on Si, the insulator's conduction edge over the channel's valence edge is within 0.1 eV of one group's measured value, and the barrier for holes is 0.36 eV above what follows from that group's gap of the insulator. In the check's ZrO₂ on Si, the insulator's conduction edge over the channel's valence edge is 0.57 eV below the median of 3 series of measurements (whose values span 1.0 eV), and the barrier for holes is 0.30 eV above the median of 3 series of measurements (whose values span 0.6 eV). This design may miss by another amount.", "this_stack": {"electron_barrier_ev": 1.87, "hole_barrier_ev": 3.35, "r2scan_gap_at_one_k_point_ev": 1.248}, "mean_of_all_stacks": {"electron_barrier_ev": 1.27, "hole_barrier_ev": 3.947, "percent_with_a_gap": 100.0}, "partly_crystallised": false, "strongest_bragg_peak_of_the_cations": 0.217, "mean_atom_of_the_channel_faces": {"bonds_to_insulator_anions": 2.062, "bonds_to_insulator_cations": 0.062, "bonds_along_the_face": 0.0, "share_with_under_four_bonds": 0.0}, "largest_force_left_ev_angstrom": 0.074, "quench_ps": 13.8, "structure_from_learned_potential": {"lattice_angstrom": [[10.88, 0.0, 0.0], [0.0, 10.88, 0.0], [0.0, 0.0, 30.482]], "sites_fractional": [["Si", 0.0265, 0.0114, 0.4491], ["Si", 0.2112, 0.2388, 0.4467], ["Si", 0.0276, 0.516, 0.4463], ["Si", 0.2503, 0.7225, 0.4417], ["Si", 0.5044, 0.0332, 0.4443], ["Si", 0.7292, 0.2163, 0.4427], ["Si", 0.5193, 0.5083, 0.4604], ["Si", 0.7296, 0.7347, 0.4501], ["Si", 0.1134, 0.3716, 0.3978], ["Si", 0.3659, 0.1396, 0.4011], ["Si", 0.1306, 0.8704, 0.4029], ["Si", 0.3914, 0.6101, 0.4018], ["Si", 0.6211, 0.3741, 0.4059], ["Si", 0.8782, 0.1112, 0.4022], ["Si", 0.6187, 0.878, 0.4057], ["Si", 0.8759, 0.6287, 0.4058], ["Si", 0.9911, 0.2439, 0.3558], ["Si", 0.2515, 0.0001, 0.3576], ["Si", 0.9991, 0.7513, 0.3582], ["Si", 0.2517, 0.4975, 0.3572], ["Si", 0.499, 0.2562, 0.3573], ["Si", 0.748, 0.9933, 0.3579], ["Si", 0.5014, 0.7492, 0.3581], ["Si", 0.7503, 0.4988, 0.36], ["Si", 0.125, 0.125, 0.3123], ["Si", 0.375, 0.375, 0.3123], ["Si", 0.125, 0.625, 0.3123], ["Si", 0.375, 0.875, 0.3123], ["Si", 0.625, 0.125, 0.3123], ["Si", 0.875, 0.375, 0.3123], ["Si", 0.625, 0.625, 0.3123], ["Si", 0.875, 0.875, 0.3123], ["Si", 0.0, 0.0, 0.2677], ["Si", 0.25, 0.25, 0.2677], ["Si", 0.0, 0.5, 0.2677], ["Si", 0.25, 0.75, 0.2677], ["Si", 0.5, 0.0, 0.2677], ["Si", 0.75, 0.25, 0.2677], ["Si", 0.5, 0.5, 0.2677], ["Si", 0.75, 0.75, 0.2677], ["Si", 0.125, 0.375, 0.2231], ["Si", 0.375, 0.125, 0.2231], ["Si", 0.125, 0.875, 0.2231], ["Si", 0.375, 0.625, 0.2231], ["Si", 0.625, 0.375, 0.2231], ["Si", 0.875, 0.125, 0.2231], ["Si", 0.625, 0.875, 0.2231], ["Si", 0.875, 0.625, 0.2231], ["Si", 0.0, 0.25, 0.1785], ["Si", 0.25, 0.0, 0.1785], ["Si", 0.0, 0.75, 0.1785], ["Si", 0.25, 0.5, 0.1785], ["Si", 0.5, 0.25, 0.1785], ["Si", 0.75, 0.0, 0.1785], ["Si", 0.5, 0.75, 0.1785], ["Si", 0.75, 0.5, 0.1785], ["Si", 0.125, 0.125, 0.1338], ["Si", 0.375, 0.375, 0.1338], ["Si", 0.125, 0.625, 0.1338], ["Si", 0.375, 0.875, 0.1338], ["Si", 0.625, 0.125, 0.1338], ["Si", 0.875, 0.375, 0.1338], ["Si", 0.625, 0.625, 0.1338], ["Si", 0.875, 0.875, 0.1338], ["Si", 0.9929, 0.004, 0.0908], ["Si", 0.2489, 0.2543, 0.087], ["Si", 0.0012, 0.4969, 0.0864], ["Si", 0.2568, 0.7474, 0.0901], ["Si", 0.5032, 0.9941, 0.0899], ["Si", 0.7508, 0.2517, 0.0874], ["Si", 0.499, 0.4994, 0.0868], ["Si", 0.7557, 0.7491, 0.0875], ["Si", 0.1236, 0.3756, 0.0376], ["Si", 0.3786, 0.1194, 0.0471], ["Si", 0.1201, 0.8723, 0.0522], ["Si", 0.3833, 0.6351, 0.0411], ["Si", 0.6206, 0.3694, 0.0407], ["Si", 0.8785, 0.1275, 0.0423], ["Si", 0.6312, 0.877, 0.0436], ["Si", 0.8796, 0.6238, 0.04], ["Si", 0.0257, 0.2136, 0.9922], ["Si", 0.2288, 0.0065, 0.0092], ["Si", 0.0323, 0.7417, 0.0008], ["Si", 0.235, 0.5331, 0.9988], ["Si", 0.5124, 0.2172, 0.9972], ["Si", 0.7328, 0.0222, 0.9989], ["Si", 0.5383, 0.7367, 0.9944], ["Si", 0.7324, 0.5119, 0.9982], ["Zr", 0.1916, 0.3618, 0.6058], ["O", 0.186, 0.5346, 0.5551], ["Al", 0.5799, 0.512, 0.8459], ["O", 0.2318, 0.4096, 0.667], ["Zr", 0.6545, 0.0854, 0.7051], ["O", 0.6626, 0.7199, 0.6758], ["O", 0.3575, 0.1461, 0.651], ["O", 0.003, 0.6904, 0.5627], ["O", 0.798, 0.9493, 0.6698], ["Zr", 0.0859, 0.7409, 0.801], ["O", 0.7727, 0.4767, 0.6571], ["O", 0.4568, 0.5918, 0.8197], ["O", 0.7351, 0.4734, 0.8322], ["O", 0.1752, 0.1167, 0.8147], ["O", 0.6186, 0.1235, 0.459], ["O", 0.5223, 0.5142, 0.6895], ["O", 0.909, 0.7476, 0.7644], ["O", 0.5497, 0.9432, 0.7034], ["O", 0.7031, 0.2612, 0.7535], ["O", 0.5857, 0.3091, 0.5771], ["O", 0.2994, 0.7716, 0.4878], ["Al", 0.7171, 0.418, 0.7766], ["Zr", 0.3564, 0.5605, 0.6783], ["Al", 0.9815, 0.401, 0.8178], ["O", 0.6002, 0.6116, 0.5668], ["Al", 0.9042, 0.5774, 0.758], ["O", 0.3797, 0.7488, 0.6951], ["Zr", 0.8042, 0.0685, 0.6139], ["O", 0.065, 0.8144, 0.8654], ["O", 0.2921, 0.4828, 0.9539], ["O", 0.4203, 0.2455, 0.9552], ["O", 0.8037, 0.9573, 0.9586], ["O", 0.9735, 0.029, 0.8785], ["O", 0.5527, 0.4068, 0.7884], ["O", 0.5005, 0.8341, 0.8516], ["O", 0.6307, 0.6193, 0.9893], ["O", 0.1445, 0.6501, 0.9816], ["O", 0.7764, 0.0055, 0.5541], ["O", 0.5246, 0.4071, 0.8848], ["O", 0.883, 0.689, 0.9057], ["O", 0.4965, 0.1873, 0.7211], ["O", 0.9845, 0.9648, 0.5948], ["O", 0.6239, 0.1206, 0.9835], ["O", 0.3536, 0.3136, 0.5758], ["O", 0.9269, 0.2178, 0.8153], ["Zr", 0.1956, 0.8101, 0.917], ["Al", 0.231, 0.4883, 0.5009], ["O", 0.2377, 0.3316, 0.4872], ["O", 0.1274, 0.7838, 0.7256], ["Al", 0.3836, 0.7269, 0.8382], ["O", 0.9627, 0.2298, 0.9452], ["O", 0.8209, 0.502, 0.5449], ["Al", 0.3859, 0.4543, 0.7945], ["O", 0.797, 0.2599, 0.4876], ["Zr", 0.7451, 0.33, 0.543], ["Zr", 0.4737, 0.4611, 0.5643], ["Zr", 0.4594, 0.1601, 0.6007], ["O", 0.7843, 0.7353, 0.502], ["Al", 0.2404, 0.2669, 0.8259], ["O", 0.6412, 0.6227, 0.8843], ["O", 0.7815, 0.4605, 0.9516], ["Zr", 0.6052, 0.021, 0.8547], ["O", 0.2252, 0.971, 0.8841], ["Al", 0.1569, 0.6874, 0.5858], ["O", 0.6199, 0.0949, 0.6293], ["O", 0.9942, 0.3112, 0.701], ["O", 0.4983, 0.8262, 0.6182], ["O", 0.5661, 0.102, 0.8013], ["Al", 0.064, 0.6798, 0.6861], ["Al", 0.7905, 0.7939, 0.6514], ["Zr", 0.9257, 0.9064, 0.7294], ["Zr", 0.3796, 0.8819, 0.5329], ["O", 0.0623, 0.9313, 0.7901], ["O", 0.1652, 0.6527, 0.6426], ["Al", 0.6737, 0.5613, 0.6911], ["O", 0.9748, 0.9387, 0.4917], ["O", 0.763, 0.7911, 0.5949], ["Zr", 0.8881, 0.2067, 0.7492], ["Al", 0.1585, 0.07, 0.7591], ["O", 0.1465, 0.1168, 0.9836], ["Al", 0.3495, 0.132, 0.7082], ["O", 0.2206, 0.8313, 0.5718], ["O", 0.7192, 0.8745, 0.8793], ["O", 0.026, 0.8283, 0.9562], ["O", 0.7943, 0.0292, 0.75], ["O", 0.1635, 0.5958, 0.4586], ["O", 0.4773, 0.0576, 0.8976], ["Al", 0.1023, 0.991, 0.8442], ["Zr", 0.1512, 0.3846, 0.7292], ["O", 0.6212, 0.6294, 0.4654], ["Zr", 0.8942, 0.2017, 0.882], ["O", 0.7289, 0.1429, 0.8787], ["O", 0.5256, 0.7921, 0.9457], ["Al", 0.2608, 0.8586, 0.706], ["O", 0.2897, 0.4303, 0.8446], ["O", 0.6143, 0.4478, 0.5068], ["O", 0.9385, 0.3941, 0.8739], ["O", 0.1225, 0.1231, 0.4627], ["O", 0.2187, 0.2095, 0.7285], ["O", 0.03, 0.5513, 0.7188], ["Zr", 0.3244, 0.0915, 0.9223], ["Al", 0.5943, 0.7726, 0.8938], ["Zr", 0.8958, 0.8673, 0.5463], ["O", 0.4003, 0.509, 0.4996], ["O", 0.9973, 0.5706, 0.8097], ["O", 0.0183, 0.071, 0.728], ["O", 0.5474, 0.8287, 0.5324], ["O", 0.0096, 0.4313, 0.6001], ["O", 0.2018, 0.931, 0.6588], ["Al", 0.9856, 0.5288, 0.5521], ["O", 0.886, 0.4045, 0.7698], ["Al", 0.6029, 0.7703, 0.5815], ["O", 0.1305, 0.194, 0.6071], ["Zr", 0.8134, 0.5322, 0.8926], ["O", 0.1214, 0.349, 0.7944], ["Al", 0.5207, 0.8119, 0.6739], ["Zr", 0.8881, 0.8731, 0.9078], ["Zr", 0.3602, 0.3889, 0.904], ["O", 0.4181, 0.0019, 0.4851], ["O", 0.3074, 0.7012, 0.89], ["O", 0.8396, 0.2455, 0.5915], ["O", 0.2601, 0.2302, 0.8855], ["Zr", 0.1735, 0.0074, 0.6048], ["O", 0.3847, 0.5394, 0.6123], ["O", 0.9294, 0.761, 0.6757], ["O", 0.3729, 0.279, 0.7928], ["Zr", 0.8892, 0.3477, 0.6483], ["O", 0.2921, 0.9943, 0.7356], ["O", 0.305, 0.4955, 0.7439], ["O", 0.0161, 0.4713, 0.4971], ["Al", 0.5272, 0.2418, 0.7758], ["O", 0.3459, 0.0402, 0.5705], ["O", 0.2622, 0.7512, 0.8025], ["O", 0.2835, 0.9341, 0.9652], ["O", 0.806, 0.1902, 0.6753], ["Al", 0.7004, 0.5947, 0.5216], ["O", 0.7412, 0.5552, 0.7434]]}, "structure_after_r2scan": {"lattice_angstrom": [[10.88, 0.0, 0.0], [0.0, 10.88, 0.0], [0.0, 0.0, 30.482]], "sites_fractional": [["Si", 0.0254, 0.0129, 0.4483], ["Si", 0.2096, 0.24, 0.4465], ["Si", 0.0258, 0.5177, 0.4461], ["Si", 0.2481, 0.7251, 0.4414], ["Si", 0.5043, 0.0349, 0.4445], ["Si", 0.7287, 0.216, 0.4423], ["Si", 0.5168, 0.5077, 0.4591], ["Si", 0.7269, 0.7347, 0.4493], ["Si", 0.1123, 0.3726, 0.3978], ["Si", 0.3652, 0.1401, 0.4016], ["Si", 0.1295, 0.8717, 0.4029], ["Si", 0.3897, 0.6128, 0.402], ["Si", 0.6204, 0.3733, 0.406], ["Si", 0.8773, 0.112, 0.402], ["Si", 0.6169, 0.8794, 0.4059], ["Si", 0.8743, 0.6299, 0.4054], ["Si", 0.9912, 0.244, 0.3555], ["Si", 0.2516, 0.0008, 0.3576], ["Si", 0.9996, 0.7518, 0.3579], ["Si", 0.2515, 0.4979, 0.3571], ["Si", 0.4982, 0.2551, 0.3571], ["Si", 0.7475, 0.9934, 0.3577], ["Si", 0.5016, 0.7492, 0.3577], ["Si", 0.7492, 0.4983, 0.3597], ["Si", 0.125, 0.125, 0.3123], ["Si", 0.375, 0.375, 0.3123], ["Si", 0.125, 0.625, 0.3123], ["Si", 0.375, 0.875, 0.3123], ["Si", 0.625, 0.125, 0.3123], ["Si", 0.875, 0.375, 0.3123], ["Si", 0.625, 0.625, 0.3123], ["Si", 0.875, 0.875, 0.3123], ["Si", 0.0, 0.0, 0.2677], ["Si", 0.25, 0.25, 0.2677], ["Si", 0.0, 0.5, 0.2677], ["Si", 0.25, 0.75, 0.2677], ["Si", 0.5, 0.0, 0.2677], ["Si", 0.75, 0.25, 0.2677], ["Si", 0.5, 0.5, 0.2677], ["Si", 0.75, 0.75, 0.2677], ["Si", 0.125, 0.375, 0.2231], ["Si", 0.375, 0.125, 0.2231], ["Si", 0.125, 0.875, 0.2231], ["Si", 0.375, 0.625, 0.2231], ["Si", 0.625, 0.375, 0.2231], ["Si", 0.875, 0.125, 0.2231], ["Si", 0.625, 0.875, 0.2231], ["Si", 0.875, 0.625, 0.2231], ["Si", 0.0, 0.25, 0.1785], ["Si", 0.25, 0.0, 0.1785], ["Si", 0.0, 0.75, 0.1785], ["Si", 0.25, 0.5, 0.1785], ["Si", 0.5, 0.25, 0.1785], ["Si", 0.75, 0.0, 0.1785], ["Si", 0.5, 0.75, 0.1785], ["Si", 0.75, 0.5, 0.1785], ["Si", 0.125, 0.125, 0.1338], ["Si", 0.375, 0.375, 0.1338], ["Si", 0.125, 0.625, 0.1338], ["Si", 0.375, 0.875, 0.1338], ["Si", 0.625, 0.125, 0.1338], ["Si", 0.875, 0.375, 0.1338], ["Si", 0.625, 0.625, 0.1338], ["Si", 0.875, 0.875, 0.1338], ["Si", 0.9924, 0.0044, 0.091], ["Si", 0.2486, 0.2543, 0.0871], ["Si", 0.0012, 0.4974, 0.0866], ["Si", 0.2565, 0.7476, 0.0904], ["Si", 0.5024, 0.995, 0.0902], ["Si", 0.7508, 0.252, 0.0876], ["Si", 0.4992, 0.4999, 0.0871], ["Si", 0.7549, 0.7496, 0.0879], ["Si", 0.1239, 0.3763, 0.0376], ["Si", 0.3779, 0.1199, 0.0469], ["Si", 0.1191, 0.8723, 0.0527], ["Si", 0.3829, 0.6356, 0.0414], ["Si", 0.6207, 0.3704, 0.041], ["Si", 0.8787, 0.1284, 0.0424], ["Si", 0.6301, 0.8775, 0.0441], ["Si", 0.8791, 0.625, 0.0405], ["Si", 0.0253, 0.2162, 0.9929], ["Si", 0.227, 0.0066, 0.0098], ["Si", 0.0316, 0.742, 0.0013], ["Si", 0.2352, 0.5338, 0.9996], ["Si", 0.5136, 0.2183, 0.9977], ["Si", 0.7326, 0.0225, 0.0001], ["Si", 0.5372, 0.737, 0.9957], ["Si", 0.732, 0.5138, 0.9988], ["Zr", 0.1884, 0.364, 0.6056], ["O", 0.1885, 0.5373, 0.555], ["Al", 0.5769, 0.5174, 0.8455], ["O", 0.229, 0.4107, 0.6672], ["Zr", 0.6477, 0.0918, 0.7023], ["O", 0.6606, 0.7232, 0.6747], ["O", 0.3533, 0.1467, 0.6514], ["O", 0.0014, 0.6918, 0.5626], ["O", 0.7948, 0.9509, 0.6676], ["Zr", 0.085, 0.7468, 0.7996], ["O", 0.7694, 0.48, 0.6567], ["O", 0.4533, 0.597, 0.8198], ["O", 0.7318, 0.4805, 0.8314], ["O", 0.1715, 0.1214, 0.8153], ["O", 0.6184, 0.1246, 0.46], ["O", 0.5187, 0.5169, 0.6905], ["O", 0.9066, 0.7533, 0.7628], ["O", 0.5466, 0.9469, 0.7021], ["O", 0.6972, 0.2669, 0.7531], ["O", 0.5812, 0.311, 0.5761], ["O", 0.2958, 0.7736, 0.488], ["Al", 0.7126, 0.4232, 0.7763], ["Zr", 0.3532, 0.5631, 0.6781], ["Al", 0.9781, 0.4097, 0.8175], ["O", 0.5974, 0.6111, 0.5664], ["Al", 0.9004, 0.5824, 0.757], ["O", 0.378, 0.7524, 0.6936], ["Zr", 0.8036, 0.0723, 0.6126], ["O", 0.0642, 0.82, 0.8646], ["O", 0.293, 0.4853, 0.9544], ["O", 0.4223, 0.2494, 0.9555], ["O", 0.8037, 0.9569, 0.9598], ["O", 0.9708, 0.0326, 0.8783], ["O", 0.5485, 0.412, 0.7886], ["O", 0.4983, 0.8383, 0.8524], ["O", 0.6303, 0.6205, 0.9891], ["O", 0.1427, 0.6492, 0.9826], ["O", 0.7712, 0.0045, 0.5543], ["O", 0.5245, 0.411, 0.8843], ["O", 0.8809, 0.6927, 0.9051], ["O", 0.4907, 0.1882, 0.7221], ["O", 0.981, 0.9677, 0.5942], ["O", 0.625, 0.1219, 0.9842], ["O", 0.3496, 0.3152, 0.5762], ["O", 0.9185, 0.2169, 0.8147], ["Zr", 0.1931, 0.813, 0.917], ["Al", 0.2278, 0.4892, 0.5003], ["O", 0.2364, 0.332, 0.4874], ["O", 0.128, 0.7812, 0.7256], ["Al", 0.3811, 0.7321, 0.8387], ["O", 0.9651, 0.2326, 0.9451], ["O", 0.8176, 0.5038, 0.5438], ["Al", 0.3811, 0.4598, 0.7946], ["O", 0.7965, 0.262, 0.4873], ["Zr", 0.7411, 0.3321, 0.5419], ["Zr", 0.4695, 0.4625, 0.5628], ["Zr", 0.4549, 0.1631, 0.6007], ["O", 0.7825, 0.7361, 0.5012], ["Al", 0.2377, 0.2716, 0.8264], ["O", 0.6381, 0.6275, 0.8845], ["O", 0.7818, 0.464, 0.9519], ["Zr", 0.6012, 0.0259, 0.8572], ["O", 0.2234, 0.9761, 0.8851], ["Al", 0.1557, 0.6886, 0.5852], ["O", 0.6169, 0.1011, 0.6292], ["O", 0.9893, 0.3143, 0.7015], ["O", 0.4984, 0.8298, 0.6169], ["O", 0.558, 0.1147, 0.8057], ["Al", 0.0613, 0.6821, 0.6854], ["Al", 0.789, 0.7948, 0.6494], ["Zr", 0.9156, 0.9119, 0.7276], ["Zr", 0.3779, 0.8839, 0.5323], ["O", 0.0627, 0.9362, 0.7902], ["O", 0.1634, 0.6536, 0.6422], ["Al", 0.6697, 0.565, 0.6905], ["O", 0.9728, 0.9417, 0.4916], ["O", 0.7614, 0.7882, 0.5933], ["Zr", 0.8817, 0.2108, 0.7493], ["Al", 0.152, 0.0702, 0.7599], ["O", 0.1453, 0.118, 0.9844], ["Al", 0.3434, 0.1335, 0.7086], ["O", 0.2182, 0.834, 0.5723], ["O", 0.7162, 0.8781, 0.8808], ["O", 0.0242, 0.8275, 0.9562], ["O", 0.7849, 0.0333, 0.7478], ["O", 0.1614, 0.5983, 0.458], ["O", 0.4769, 0.0537, 0.9019], ["Al", 0.1014, 0.9936, 0.845], ["Zr", 0.1481, 0.3861, 0.729], ["O", 0.6192, 0.6295, 0.4652], ["Zr", 0.892, 0.2054, 0.8822], ["O", 0.7272, 0.146, 0.8815], ["O", 0.5234, 0.794, 0.9471], ["Al", 0.2582, 0.86, 0.7059], ["O", 0.287, 0.4341, 0.8451], ["O", 0.61, 0.4475, 0.506], ["O", 0.934, 0.3979, 0.873], ["O", 0.121, 0.1244, 0.4627], ["O", 0.2113, 0.2096, 0.7287], ["O", 0.0241, 0.5535, 0.7176], ["Zr", 0.3229, 0.0951, 0.9245], ["Al", 0.5909, 0.7767, 0.8951], ["Zr", 0.8938, 0.8686, 0.5452], ["O", 0.3976, 0.5107, 0.4984], ["O", 0.9939, 0.577, 0.8087], ["O", 0.0116, 0.0725, 0.7283], ["O", 0.5446, 0.8264, 0.5311], ["O", 0.0071, 0.4349, 0.5996], ["O", 0.195, 0.9322, 0.6593], ["Al", 0.9806, 0.5311, 0.5516], ["O", 0.8817, 0.4089, 0.77], ["Al", 0.6009, 0.7702, 0.5802], ["O", 0.1263, 0.197, 0.6078], ["Zr", 0.809, 0.537, 0.8927], ["O", 0.1166, 0.3528, 0.7948], ["Al", 0.5189, 0.8154, 0.6726], ["Zr", 0.8861, 0.8771, 0.908], ["Zr", 0.3609, 0.3924, 0.9043], ["O", 0.4181, 0.0061, 0.486], ["O", 0.3065, 0.705, 0.8903], ["O", 0.8363, 0.2494, 0.5909], ["O", 0.2644, 0.2322, 0.8852], ["Zr", 0.1711, 0.009, 0.605], ["O", 0.3861, 0.5397, 0.6127], ["O", 0.9277, 0.7646, 0.6744], ["O", 0.3666, 0.286, 0.7914], ["Zr", 0.8867, 0.3516, 0.648], ["O", 0.2867, 0.9956, 0.7359], ["O", 0.2988, 0.5006, 0.7441], ["O", 0.0184, 0.4736, 0.4975], ["Al", 0.522, 0.2476, 0.7761], ["O", 0.343, 0.0418, 0.5711], ["O", 0.261, 0.7575, 0.8026], ["O", 0.2796, 0.9343, 0.9653], ["O", 0.8039, 0.194, 0.6745], ["Al", 0.6962, 0.5953, 0.5205], ["O", 0.7377, 0.5601, 0.7427]]}, "definitions": "The barrier for holes is the channel's valence edge less the insulator's, and that for electrons is the insulator's conduction edge less the channel's. By our own rule, the glass's valence edge passes over one filled level for every 20 anions, which in oxides usually puts it 0.2 to 0.7 eV under the highest, and with nitrogen can put it further. Its conduction edge passes over up to as many empty levels that are spread over fewer than ten atoms.", "run_times": ["r²SCAN and HSE06 on the channel's crystal in our DFT code (8 atoms): 26 s on 16 vCPUs (Intel Xeon).", "melt, quench and vibrations of the glass with PET-MAD, 6 runs (110 atoms): 1,083 to 4,447 s each on 4 vCPUs (AMD EPYC, Intel Xeon).", "r²SCAN relaxation of the glass in our DFT code, 6 runs (110 atoms): 102 to 348 s each on 16 vCPUs (AMD EPYC, Intel Xeon).", "levels of the glass in our DFT code, once with HSE06 and twice with dielectric-dependent PBE0, 6 runs (110 atoms): 188 to 1,112 s each on 16 vCPUs (AMD EPYC, Intel Xeon).", "melt and quench of the insulator on the channel with PET-MAD, 10 runs (225 atoms): 626 to 2,172 s each on 16 vCPUs (AMD EPYC, Intel Xeon).", "r²SCAN relaxation of the stack in our DFT code, 10 runs (225 atoms): 92 to 371 s each on 16 vCPUs (AMD EPYC, Intel Xeon)."]}